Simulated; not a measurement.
{"formula": "MgPd2Sb", "space_group": "P6_3/mmc", "property": "orbital make-up of the electronic states", "method": {"name": "r²SCAN, with Löwdin's projections of the states", "program": "our DFT code", "known_error": "In our tests on 61 crystals, our DFT code and VASP agreed within 0.05 eV on a centre and 1 point on a share nine times in ten, but another choice of orbitals often changes a share by 10 to 60% of itself, and typically moves a centre by 0.1 eV, or by 0.3 for an early metal's d and 0.7 for a metal's p."}, "notes": ["Our DFT code projects the states on free atoms' orbitals, made orthogonal by Löwdin's method, and our own script averages over energy, so counts and shares are approximate.", "A shell's centre is the mean energy of the middle 80% of its filled states, over all its element's atoms, and its marks are the means around their 10% and 90% points. Its count includes its share of the bonds, so a formally empty shell has one too.", "Energies are from the Fermi level, and states are counted down to −12 eV, or −17 for Sb 5s and Sb 5p. A shell may have gaps between its marks, so its centre is a mean and needn't be a level. Weight in a distant band can pull a mark far out, and the centre too.", "Densities of states are of both spins, and are converged to about 5%, except beside narrow peaks and in dips. Those at the Fermi level are averaged over about 0.1 eV, so beside a steep edge they take in its tail.", "The rest of the states lies in shells that aren't named, such as most elements' outer s, or in no orbital, as between the atoms. Most metals' empty p shells aren't projected on, so their neighbours' counts and shares take in part of that weight.", "These states are calculated without spin–orbit coupling, which would split Sb 5p."], "caution": "The crystal's structure or ground state is in some doubt; see the notes after the results.", "values": {"filled_shells": {"Pd 4d": {"electrons_per_atom": 9.5, "centre_eV": -3.24, "lower_mark_eV": -5.0, "upper_mark_eV": -1.6}, "Sb 5s": {"electrons_per_atom": 1.7, "centre_eV": -9.9, "lower_mark_eV": -11.0, "upper_mark_eV": -2.8}, "Sb 5p": {"electrons_per_atom": 3.7, "centre_eV": -3.83, "lower_mark_eV": -6.1, "upper_mark_eV": -0.8}}, "states_at_the_fermi_level_per_eV_per_atom": 0.27, "mean_states_per_eV_per_atom_in_ranges_from_the_fermi_level": {"−1.5 to 0 eV": 0.44, "−0.3 to 0 eV": 0.28, "0 to 0.3 eV": 0.27, "0 to 1.5 eV": 0.26}, "shares_at_the_fermi_level_percent": {"Sb 5p": 44, "Pd 4d": 36, "Sb 5s": 3, "the rest": 18}, "states_at_the_fermi_level_per_eV_per_atom_of_its_element": {"Pd 4d": 0.19, "Sb 5s": 0.028, "Sb 5p": 0.48}}, "structure": {"cell": {"a": 4.497, "c": 8.189}, "sites": [["Mg", "2a", 0, 0, 0], ["Pd", "4f", "1/3", "2/3", 0.583], ["Sb", "2c", "1/3", "2/3", 0.25]], "relaxed_in": "r²SCAN", "starting_structure": "a calculated one from the Open Quantum Materials Database"}, "ground_state": {"method": "r²SCAN", "program": "our DFT code", "energy_above_hull_meV_per_atom": 45, "magnetic_order": "none"}, "notes_on_the_results": {"notes": ["Within 1.5 eV of the Fermi level the density of states, per eV and atom and averaged over about 0.1 eV, is highest (0.75) at the lower end of that range. Within 1.5 eV of the Fermi level it is lowest (0.17) at +0.95 eV.", "The remaining notes are on the crystal's structure and ground state.", "Another structure of this formula, one from the Materials Project in space group Fm-3m, lies 14 meV per atom below the crystal."]}, "run_times": {"this_property": ["Our DFT code, r²SCAN single point with density of states (8 atoms, 405 k-points, 2,312-point k-mesh for the density of states): 28 s on 4 vCPUs (AMD EPYC)."]}}